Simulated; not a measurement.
{"formula": "Al0.25Sc0.75F3", "space_group": "R-3c", "property": "random alloy", "of": {"alloy": "Al1-xScxF3", "x": 0.75}, "method": {"name": "r²SCAN on a special quasirandom cell of 128 atoms, at 0 K and without the entropy of mixing; the gap is HSE06's without spin–orbit coupling, self-consistent on one k-point, plus what a dense mesh adds in the end members, and with degenerate band edges averaged", "program": "The DFT code, and icet 4.0 for the arrangement"}, "notes": ["The distances are means over each shared site's 6 nearest atoms.", "The formation energy is relative to fcc Al, hcp Sc (ferromagnetic in r²SCAN, unlike the real metal; the moments lower that metal by about 40 meV per Sc atom) and F₂ molecules.", "Coordinates of k are in the reciprocal axes of the conventional cell."], "values": {"band_gap_eV": 8.9, "band_gap_with_spin_orbit_eV": 8.89, "gap_type": null, "bowing_at_this_x_eV": null, "end_members_gaps_in_this_structure_eV": {"AlF3": 10.52, "ScF3": 8.88}, "mixing_energy_meV_per_atom": 12.1, "interaction_parameter_eV_per_shared_site": 0.258, "formation_energy_eV_per_atom": -4.148, "density_g_per_cm3": 2.93, "volume_Å3_per_atom": 13.81, "volume_above_vegards_law_percent": -5.2, "mean_nearest_neighbour_distances_Å": {"Al–F": 1.82, "Sc–F": 2.01}}, "structure": {"cell": {"a": 5.298, "c": 13.632}, "sites": [[{"Al": 0.25, "Sc": 0.75}, "6b", 0, 0, 0], ["F", "18e", 0.4134, 0, 0.25]], "relaxed_in": "r²SCAN", "starting_structure": "one between the relaxed AlF3 and ScF3, both begun in the structure of AlF3, which is a measured one from the Crystallography Open Database"}, "ground_state": {"method": "r²SCAN", "program": "dft", "energy_above_hull_meV_per_atom": 15}, "notes_on_the_results": {"notes": ["The valence top has only 40% of its weight at zone-boundary point k = (0, 0.5, 1) and the conduction bottom has only 45% of its weight at Γ, unlike an end member's, so the gap counts as neither direct nor indirect. It may be narrower in a larger cell.", "The bowing has no value, since a band edge is unlike the end members'. Taken as they stand, the gaps would give 2.17 eV.", "That figure is of the gap from zone-boundary point k = (0, 0.5, 1) to Γ, which is 10.58 eV in AlF3 and 8.89 in ScF3.", "The structure is the supercell's average, in AlF3's symmetry, and the atoms lie up to 0.32 Å from its sites. A learned potential took the relaxation's first steps, and DFT finished it."], "on_the_method": {"known_error": "In our tests on 19 halides to which it gave over 6 eV, HSE06 was 2 eV narrower than the measured gap on average."}}, "run_times": {"this_property": ["r²SCAN single point, 7 runs (8 atoms): from 5 s (5×5×5 k-mesh, spin-polarised) to 8 s (128 k-points) on 4 vCPUs (AMD EPYC), summing to 45 s.", "r²SCAN relaxation, 3 runs (8 atoms): from 5 s (5×5×5 k-mesh, 6 steps) to 8 s (4×4×4 k-mesh, 5 steps) on 4 vCPUs (AMD EPYC), summing to 20 s.", "r²SCAN relaxation (128 atoms, 2×2×2 k-mesh, 5 steps): 94 s on 16 vCPUs (AMD EPYC).", "r²SCAN single point with band energies, 6 runs (8 atoms): from 4 s (5×5×5 k-mesh, bands at 3 k-points) to 9 s (4×4×4 k-mesh, bands at 60 k-points) on 4 vCPUs (AMD EPYC), summing to 35 s.", "r²SCAN single point with band energies (128 atoms, 1 k-point, bands at 5 k-points): 38 s on 16 vCPUs (AMD EPYC).", "The learned potential PET-MAD, first guess at the structure, which DFT may not use (8 atoms): 9 s on 4 vCPUs (Intel Xeon).", "The learned potential PET-MAD, relaxations of the shaken end members, with the choice of their supercell (128 atoms): 74 s on 4 vCPUs (AMD EPYC).", "HSE06 single point with band energies, 4 runs (8 atoms, bands at 3 k-points): from 9 s (4×4×4 k-mesh) to 14 s (16 k-points) on 16 vCPUs (AMD EPYC), summing to 44 s.", "icet and the learned potential PET-MAD, search for a special quasirandom structure, and its relaxation to start DFT from (128 atoms): 3.8 min on 4 vCPUs (AMD EPYC).", "r²SCAN+SOC single point with band energies, 2 runs (8 atoms, 16 k-points, bands at 3 k-points): 7 to 11 s each on 4 vCPUs (AMD EPYC).", "HSE06 single point with unfolded bands (128 atoms, 1 k-point, bands at 3 k-points): 50 min on 16 vCPUs (AMD EPYC).", "Together these used 15 vCPU-hours.", "Its runs, timed or not, include those on its pure end members."]}}